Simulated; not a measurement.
{"formula": "Cr3Ga4", "space_group": "C2/m", "property": "band gap", "method": {"name": "HSE06, without phonons or spin–orbit coupling", "program": "dft", "known_error": "In our tests HSE06 closed several narrow gaps, of up to 0.3 eV, and an optical one of 0.75 eV. A zero can also be false where the real crystal has a lower symmetry."}, "notes": ["The remaining notes are on the crystal's structure and ground state.", "r²SCAN puts the magnetic metals Cr, Fe and Co too low in energy beside many of their compounds, so one that has been made can seem unstable, most of all where that element is among its competing phases.", "r²SCAN can give a metal moments that are too large, or that the real one lacks, and can choose the wrong order.", "r²SCAN's large moments on Cr made several metals' volumes over 5% too large in our tests."], "caution": "The crystal's structure or ground state is in some doubt; see the notes after the results.", "structure": {"cell": {"a": 10.493, "b": 7.911, "c": 8.192, "beta": 106.8}, "sites": [["Cr", "2a", 0, 0, 0], ["Cr", "4i", 0.2344, 0, 0.6443], ["Cr", "4i", 0.5073, 0, 0.6925], ["Cr", "8j", 0.1373, 0.2014, 0.8401], ["Ga", "4i", 0.0494, 0, 0.3497], ["Ga", "4i", 0.2572, 0, 0.1025], ["Ga", "8j", 0.1077, 0.2853, 0.1488], ["Ga", "8j", 0.1408, 0.2989, 0.5335]], "relaxed_in": "r²SCAN", "starting_structure": "a measured one from the Crystallography Open Database"}, "values": {"band_gap_eV": 0.0}, "ground_state": {"method": "r²SCAN", "program": "dft", "energy_above_hull_meV_per_atom": 49, "band_gap_eV": 0.0, "magnetic_order": "antiferromagnetic"}, "notes_on_the_results": {"notes": ["The remaining notes are on the crystal's structure and ground state.", "Its volume ends 7% larger than in the measured structure from which it began, which is beyond the usual error."]}, "run_times": {"this_property": ["HSE06 single point with band energies (42 atoms, 12 k-points, bands at 12 k-points, spin-polarised): 32 min on 32 vCPUs (AMD EPYC).", "HSE06 single point (42 atoms, 12 k-points, spin-polarised): 14 min on 32 vCPUs (AMD EPYC).", "Together these used 24 vCPU-hours."]}}